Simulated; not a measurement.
{"fragment": "Si2H6", "formula": "Si2H6", "covered_by": "acac*, 3 in the cell, or 1.8 a nm²", "abbreviations": {"acac": "acetylacetonate, C5H7O2"}, "face": "Ru(10-15)", "about": "Part of a network of reactions for the thermal atomic layer deposition of Ru on itself. The slab was cut from the crystal at rev-vdW-DF2's lattice (a = 2.711, c = 4.276 Å), and is 7.2 Å thick, with its lowest 50% of atoms held. It has narrow (0001) terraces, between steps of both close-packed sorts. In rev-vdW-DF2's tests of this slab with Cl, CO and an adatom, a finer k-mesh than the energies' moved an energy of adsorption by up to 0.01 eV (0.6%), a wider cell (where the site was the same) by 0.01 eV (0.6%), and more held layers by 0.13 eV (7.0%), where the percentages are of those energies' mean size.", "method": "Plane-wave PAW DFT in our DFT code. rev-vdW-DF2 made the structures and vibrations, from starts that learned potentials proposed, and r²SCAN+rVV10, optB88-vdW and RPBE are single points on those structures. optB88-vdW is close kin to rev-vdW-DF2, so their agreement shows little. RPBE has no dispersion, so it binds large fragments too weakly, to the slab and to each other. A star marks what is adsorbed. Energies are electronic, with no zero-point energy unless they say so. PET-MAD ran with D3 dispersion. The slab is Ru100, with its lowest 50 atoms held, in a cell of 1.69 nm² by 27.5 Å, with a dipole correction. Its k-mesh is 2×2 shifted for structures and 2×2 shifted for energies, which are extrapolated from a Gaussian smearing of 0.2 eV. Each energy had a search for lower electronic states. rev-vdW-DF2's also tested for a magnet, and the other methods have spin only where it found one. In a bond or a structure the slab's atoms are marked (s) and the layer's (l), and z is from the slab's highest atom under the layer alone. Atoms count as bonded within 1.22 times the sum of their covalent radii plus 0.1 Å, and hollows of different stacking aren't told apart. Wavenumbers are with the slab held still, so by the reduced mass the stretch of a bond to one of its atoms is too low, by up to about half where that atom is much the lighter. The layer is held still too, so the stretch of a heavy atom's bond to one of its light atoms can be several times too low. The layer's copies are spectators, and whatever the equation names is added to them. Every structure has that same count, which stay whole on the slab but are arranged anew, and its energy is taken against the layer alone, as its own search arranged it, which needn't be the lowest way. What is added can squeeze the spectators into the rest of a small cell, which can cost more than on a wide face at this coverage. Only a metal atom that is added, bare or in a complex, may bond to spectators, and not if one of its ligands is their like. Any other bond to one counts as another species, and so as another step. Whether such a layer would form, or last at a process's temperature, isn't tested here.", "the_layer_alone_in_rev-vdW-DF2": {"copies_by_their_bonds": {"C to 1 Ru (×2); O to 1 Ru; O to 2 Ru": 1, "O to 2 Ru (×2)": 1, "C to 1 Ru (×2); O to 1 Ru (×2)": 1}}, "known_errors": ["Against 9 binding energies of H, O and small molecules on Ru, Rh and Ir, derived from measurements, the mean absolute error was 0.33 eV (29% of the mean size) in rev-vdW-DF2, 0.49 (43%) in r²SCAN+rVV10, 0.33 (29%) in optB88-vdW and 0.29 (25%) in RPBE. In rev-vdW-DF2, all of them were too strong. RPBE's error is mostly that of NH₃ and two alkanes, which it binds too weakly or not at all. In rev-vdW-DF2, 7 differences between them of over 0.2 eV (0.61 on average) were 25% off, and 100% had the right sign. So rev-vdW-DF2 missed our pass mark (0.2 eV and 25%, with differences under 50% off and 85% right in sign). Trends between faces are barely tested. No measured case had a halogen, a precursor or a large ligand, or was on Mo or a compound.", "That check is of clean faces. Among spectators only two values were checked, water's binding among O on Ru and CO's barrier to burning among O on Rh (with 0.44 of a layer, against the measured 0.5), and the mean absolute error was 0.18 eV (20% of the mean size) in rev-vdW-DF2, 0.33 (37%) in r²SCAN+rVV10, 0.18 (21%) in optB88-vdW and 0.27 (30%) in RPBE. These are too few for a pass.", "A lower arrangement may exist. A fragment that is no step's reactant has seldom had such a start.", "Of 161 random states and tops on covered faces, a search twice as long from another seed found one lower by over 0.1 eV for 29 (18%), by 1.12 eV at most, and only a higher one for 25. It found one for 1 of the 2 that had none.", "In 14 random cases with no spin in the narrower cells, VASP's r²SCAN+rVV10 gave the saddles' heights over their two ends within 0.008 eV of this program's on average (1.0% of their mean size), and 0.04 eV at worst."], "search": "The learned potential PET-MAD relaxed 56 starts, and then 32 changes to the lowest. The starts brought the free molecule down onto the layer or into a hole in it, or took its poses from the clean face, so a lower form may lie behind a barrier. Some were set aside, as it broke up (19 starts); it bonded to a spectator (1 start). Another learned potential relaxed the lowest again. DFT relaxed 3 of the proposed structures.", "reaction": "Si2H6(g) → Si2H6*", "its_energy_eV": {"covered": {"rev-vdW-DF2": -0.34, "r²SCAN+rVV10": -0.36, "optB88-vdW": -0.47, "RPBE": 0.23, "range": "0.70 eV, 200% of their mean size (0.13 eV without RPBE)", "signs": "differ, but only by RPBE's"}}, "entrance": "PET-MAD pressed the molecule through the layer onto the slab and lifted it off in several ways, and DFT relaxed only the highest point of the lowest one or two, with the height of its centre held and springs that keep its bonds from stretching far, which can raise it. A point whose layer then moved by over 0.8 Å is passed over, so the easiest way in may be lower. It lay 5.5 Å from the slab, and at -0.11 eV against the free molecule in rev-vdW-DF2. So no clear barrier over the gas was seen, but the potential may hide one further in. The layer moved by up to 0.4 Å in that relaxation, so a point further in may lie higher.", "in_rev-vdW-DF2": {"bonded": "it lies clear of the slab", "bonds_to_the_slab_Å": "none, and the nearest contact is 3.66 Å", "own_bonds_Å": {"Si1–H2": 1.5, "Si1–H3": 1.49, "Si1–H4": 1.5, "Si1–Si5": 2.35, "Si5–H6": 1.5, "Si5–H7": 1.49, "Si5–H8": 1.5}, "bader_charge_e": 0.01, "bader_charges_e": {"Si1": 1.93, "H2": -0.65, "H3": -0.63, "H4": -0.65, "Si5": 1.94, "H6": -0.65, "H7": -0.63, "H8": -0.65}, "work_function_eV": {"the_layer_alone": 4.04, "with_it": 4.13}, "wavenumbers_cm-1": "38 48 52 67 77 130 185 362 377 417 610 615 816 890 911 912 925 927 2134 2142 2145 2151 2165 2177", "to_the_nearest_spectators_Å": ["Si1–H(l) 3.62", "Si5–C(l) 3.71", "Si1–O(l) 3.80"], "structure_Å": "Si1 0.00 0.00 4.62; H2 -0.12 -1.15 5.57; H3 0.06 -0.53 3.23; H4 -1.23 0.83 4.76; Si5 1.89 1.27 5.18; H6 1.76 1.75 6.59; H7 2.04 2.46 4.28; H8 3.13 0.44 5.08; H(l) -1.57 -2.69 2.79; C(l) 3.53 0.94 1.86; O(l) -0.20 1.41 1.10"}, "notes": ["On the clean face it relaxed to SiHSiH* + 4 H*.", "Some of the clean face's values are from a cell of another width."], "doubts": ["Some of these results are doubtful; see the notes after them."], "notes_on_the_results": {"doubts": ["In rev-vdW-DF2 2 of 3 starts of Si2H6* didn't stay as they were. The lowest of those became 2 SiH3*, 3.91 eV below the given state, which may be short-lived.", "On PET-MAD 20 of 56 starts of Si2H6* broke up, so it may split where it reaches the slab, as most of those starts put it in a ready hole in the layer. Its state is only the lowest that stayed whole."]}, "run_times": ["a search for a fragment's layers with the learned potential PET-MAD (240 atoms): 7,437 s on 16 vCPUs (AMD EPYC).", "anneals by molecular dynamics, and relaxations with a learned potential, and not DFT (142 atoms): 126 s on one shared H100.", "relaxations with a learned potential, and not DFT, 2 runs (142 to 150 atoms): 2 to 3 s each on one shared H100.", "rev-vdW-DF2 relaxation of a slab in our DFT code, 9 runs (142 to 150 atoms): 330 to 1,199 s each on 16 vCPUs (AMD EPYC, Intel Xeon).", "rev-vdW-DF2 single point on a slab in our DFT code, with a search for lower electronic states, 8 runs (142 to 150 atoms): 68 to 2,140 s each on 16 vCPUs (AMD EPYC, Intel Xeon).", "a search for a fragment's poses with the learned potential PET-MAD (108 atoms): 1,037 s on 16 vCPUs (Intel Xeon).", "a search for a fragment's poses among spectators with the learned potential PET-MAD (150 atoms): 1,502 s on 16 vCPUs (AMD EPYC).", "r²SCAN+rVV10 single point on a slab in our DFT code, with a search for lower electronic states, 5 runs (142 to 150 atoms): 334 to 1,153 s each on 16 vCPUs (AMD EPYC, Intel Xeon).", "optB88-vdW single point on a slab in our DFT code, with a search for lower electronic states, 5 runs (142 to 150 atoms): 91 to 242 s each on 16 vCPUs (AMD EPYC, Intel Xeon).", "RPBE single point on a slab in our DFT code, with a search for lower electronic states, 5 runs (142 to 150 atoms): 64 to 176 s each on 16 vCPUs (AMD EPYC, Intel Xeon).", "rev-vdW-DF2 relaxation with a molecule's height held in our DFT code, with the learned potential PET-MAD choosing the steps, 2 runs (150 atoms): 268 to 743 s each on 16 vCPUs (Intel Xeon).", "rev-vdW-DF2 force constants of an adsorbate by finite differences in our DFT code, 2 runs (150 atoms): 2,135 to 2,327 s each on 16 vCPUs (Intel Xeon)."]}